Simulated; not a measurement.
{"formula": "CaLa2Cu3", "space_group": "P4/mmm", "property": "optical response and colour of a metal", "method": {"name": "r²SCAN", "program": "dft", "known_error": "In our tests on 21 metals, its reflectance near 633 nm missed the measured one by 4 percentage points in the median, but by 19 to 28 in copper, TiN and AuAl₂, and in an earlier test by 38 in VN."}, "notes": ["The spectrum is that of independent particles, without local fields or spin–orbit coupling. The free electrons' damping isn't calculated, but taken as 0.1 eV. The transitions between bands are smeared by 0.1 eV, and their lifetimes, which would smooth peaks and dips, are left out.", "A reflectance is a flat surface's at normal incidence, and the colour is that of its mirror reflection in daylight. They and ε are means over polarisations. The film is free-standing and has that mean ε, and the sunlight is AM1.5G. The sphere is far smaller than the wavelength, and a value for a range is a mean over photon energy. The dip is the lowest clear local minimum from 390 to 750 nm, and its place is only rough.", "r²SCAN puts the filled d bands of Cu too high, so any transitions from them begin too low, in a true metal by some tenths of an eV. r²SCAN misplaces the f levels of La, so the transitions from or to them are unreliable.", "The lowest plasmon is taken as the first energy at which ε₁ rises through zero with an ε₂ under 2, or under 5 if that zero is sharp. The strongest peak of energy loss can lie far higher. Over 8 eV ε₁ often grazes zero, so the plasmon can be many eV wide, and another zero could have counted. Its energy hasn't been tested against measurement."], "structure": {"cell": {"a": 3.604, "c": 10.907}, "sites": [["Ca", "1a", 0, 0, 0], ["La", "2g", 0, 0, 0.3297], ["Cu", "1d", 0.5, 0.5, 0.5], ["Cu", "2h", 0.5, 0.5, 0.1701]], "relaxed_in": "r²SCAN", "starting_structure": "a guess, made by putting other elements into a known structure and scaling its cell"}, "values": {"unscreened_plasma_energy_of_free_electrons_eV": 4.47, "least_unscreened_plasma_energy_over_polarisations_eV": 3.52, "polarisation_of_plasmon_and_onset": "across c", "lowest_plasmon_eV": 11.19, "interband_onset_eV": null, "reflectance_percent": {"450 nm": 49, "550 nm": 50, "633 nm": 47, "650 nm": 48}, "permittivity_at_633_nm": {"ε1": -1.3, "ε2": 11}, "dip_in_reflectance": {"wavelength_nm": 610, "reflectance_percent": 46}, "interband_ε2": {"0.5 eV": 57, "0.75 eV": 41, "1 eV": 33, "1.25 eV": 18, "1.5 eV": 13, "2 eV": 11, "3 eV": 8.1, "5 eV": 7.6}, "plasmonic_quality_−ε1/ε2_at_633_nm": 0.12, "colour_CIELAB": {"L*": 76, "a*": -5, "b*": 1, "C*": 5}, "sunlight_absorbed_by_an_opaque_piece_percent": 39, "daylight_through_a_10_nm_film_percent": 33, "width_of_hyperbolic_range_eV": 0.0, "absorption_of_a_small_sphere_in_water_um2_per_um3": {"400 to 700 nm": 25, "700 to 1350 nm": 7.4}, "mean_interband_ε2_from_800_to_2500_nm": 30}, "ground_state": {"method": "r²SCAN", "program": "dft", "energy_above_hull_meV_per_atom": 73, "magnetic_order": "none"}, "notes_on_the_results": {"notes": ["The free electrons' plasma energy is 4.47 eV (4.9 across c and 3.5 along c). The plasmon is given for light polarised across c, where the crystal conducts best. That polarisation's ε₁ first rises through zero at 3.74 eV, but with an ε₂ of 6.5 that is too damped to count as a plasmon. The lowest zero that is sharp, or has little loss, is the plasmon at 11.19 eV.", "Up to 8 eV, the mean ε₂ of the transitions between bands has a local peak of 14 at 2.3 eV. For light polarised across c, the ε₂ of the transitions between bands is already over 1 at 0.3 eV, the lowest energy that is looked at, so no onset is given. A clear window, in which it stays under 1 just above the plasmon, is looked for only where the plasmon lies under 5 eV.", "The absorption of a small sphere of it in water has no strong, clear peak between 0.5 and 5 eV, but rises to 65 μm² per μm³ by 5 eV. The sphere's plasmon needs ε₁ near −3.5 and a small ε₂.", "From 3.75 eV to 4.30 eV, ε₁ is negative for one polarisation and positive for another, and that is the widest of several such stretches. But to count as hyperbolic it has to be larger in size than ε₂ in both, and no such range is 0.05 eV wide. Within that stretch it comes nearest at 3.84 eV, where ε is 0.30 + 7.0i across c and −1.4 + 8.4i along c."]}, "run_times": {"this_property": ["r²SCAN single point with independent-particle optics (6 atoms, 432 k-points, 117 bands, k·p interpolation between the k-points): 84 s on 4 vCPUs (AMD EPYC)."]}}